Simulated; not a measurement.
{"material": "NbRh on β-Ga₂O₃(001)", "family": "contacts to zinc oxide and gallium oxide", "design": {"semiconductor": "beta-Ga2O3", "face": "(001)", "contact": "NbRh"}, "name": "NbRh on β-Ga₂O₃(001)", "semiconductor": "beta-Ga2O3", "semiconductor_face": "(001)", "contact": "NbRh", "contact_structure": "relaxed from COD 2310202", "contact_space_group": "P4/mmm", "spin": "none, so any magnetic order is left out", "terminating_element": null, "segregated_element": null, "method": "Periodic cells of alternating semiconductor and contact, each with two interfaces and its own orientation of the contact, which takes the strain. The learned potential PET-MAD chose each cell's endings and arrangement. The DFT code then relaxed all but the semiconductor's middle in r²SCAN (PAW, 480 eV). A barrier joins r²SCAN's Fermi level to the bulk's HSE06 band edges through the electrostatic potential in that middle. It and the interface energy are means of the cell's two interfaces. The interface energy is against the bulk semiconductor and the strained contact, whose strain energy is the learned potential's, at the chemical potentials given, which are in the middle of any range that is left free, and against the pure element for any added atoms. That with no reservoir has each cell at the potentials that favour it least, of those that the two crystals allow. A relaxation has settled once its forces are under 0.12 eV/Å and the next step promises under 0.03 eV, or once they are under 0.35 eV/Å and two steps have gained under 0.03 eV.", "check_against_measurements": {"summary": "This method failed its comparison with measurements on such contacts. Against published electron barriers of 28 contacts on ZnO and β-Ga₂O₃, it was 0.57 eV off (root mean square), and 0.28 eV too low on average. The difference between two contacts was 0.75 eV off, which is worse than the 0.25 eV of predicting none, as it makes barriers vary with the metal far more than measured ones do. Compounds and interface energies are unchecked. That comparison came before the search was made to favour stoichiometric faces, and a rerun of most of its cases was still worse than predicting none. The calculated gaps of ZnO and β-Ga₂O₃ are only 2.50 and 4.19 eV, against a measured 3.35 (as quoted in Allen's thesis, University of Canterbury, 2008) and 4.88 (as quoted by Mock et al., Physical Review B 96, 245205, 2017), so hole barriers are probably too low. So these values are this method's, and aren't known to be a real contact's.", "properties": {}}, "notes": ["every interface is clean and at 0 K; the search lets the outer 3 to 4 Å of each crystal mix, which for a reactive metal can take up most or all of the contact, as that may be only 11 Å thick", "the search is short and can miss the lowest arrangement, and the barriers have no image lowering or band bending", "the k-mesh is shifted to leave out the zone's centre, so states at a band's very edge aren't sampled; a negative barrier means that the Fermi level lies in the band, and its size is rough", "in choosing the cells, any more or less O than a stoichiometric face has was priced at whichever end of the semiconductor's range of chemical potentials favours it least"], "caution": "Some of these results are doubtful; see the notes after them.", "electron_barrier_eV": -0.07, "hole_barrier_eV": 4.25, "hse06_band_gap_eV": 4.19, "interface_energy_J_per_m2": -0.4, "interface_energy_with_no_reservoir_J_per_m2": 1.43, "values_are": "means over the cells", "cells_without_a_result": 0, "barrier_standard_error_eV": 0.16, "barrier_standard_error_is": "from the 0.27 eV by which such a contact's cells usually scatter", "chemical_potentials_against_the_elements_eV": {"Ga": -2.61, "O": -1.74, "Nb": -0.45, "Rh": -0.45}, "cells": [{"contact_face": "(001)", "contact_strains_percent": [3.6, -1.6], "area_angstrom2": 74.5, "formula": "Ga64Nb36O104Rh27", "electron_barrier_eV": -0.09, "hole_barrier_eV": 4.28, "interface_energy_J_per_m2": -0.29, "rough_electron_barriers_at_the_semiconductors_upper_and_lower_faces_from_the_field_in_its_middle_eV": [-0.03, -0.15], "k_mesh": [4, 2, 1], "largest_force_eV_per_angstrom": 0.16, "relaxation_settled": true, "thickest_mixed_layer_angstrom": 0.1, "contact_atoms": 63, "contact_atoms_over_3.6_angstrom_from_the_semiconductors": 34, "structure_from_the_learned_potential": {"lattice_angstrom": [[-1.519, 6.128, 0.0], [-12.153, 0.0, 0.0], [2.955, -0.315, 36.999]], "species": ["Rh", "Rh", "Rh", "Rh", "Rh", "Rh", "Rh", "Rh", "Rh", "Nb", "Nb", "Nb", "Nb", "Nb", "Nb", "Nb", "Nb", "Nb", "O", "O", "O", "O", "O", "O", "O", "O", "O", "Ga", "O", "Ga", "Ga", "Ga", "O", "O", "O", "Ga", "Ga", "Ga", "Ga", "O", "O", "O", "O", "O", "O", "O", "O", "Ga", "Ga", "Ga", "Ga", "O", "O", "O", "O", "Ga", "Ga", "Ga", "Ga", "O", "O", "O", "O", "O", "O", "O", "O", "Ga", "Ga", "Ga", "Ga", "O", "O", "O", "O", "Ga", "Ga", "Ga", "Ga", "O", "O", "O", "O", "O", "O", "O", "O", "Ga", "Ga", "Ga", "Ga", "O", "O", "O", "O", "Ga", "Ga", "Ga", "Ga", "O", "O", "O", "O", "O", "O", "O", "O", "Ga", "Ga", "Ga", "Ga", "O", "O", "O", "O", "Ga", "Ga", "Ga", "Ga", "O", "O", "O", "O", "O", "O", "O", "O", "Ga", "Ga", "Ga", "Ga", "O", "O", "O", "O", "Ga", "Ga", "Ga", "Ga", "O", "O", "O", "O", "O", "O", "O", "O", "Ga", "Ga", "Ga", "Ga", "O", "O", "O", "O", "Ga", "Ga", "Ga", "Ga", "O", "O", "O", "O", "O", "O", "O", "O", "Ga", "Ga", "Ga", "Ga", "O", "Ga", "Ga", "O", "O", "O", "Ga", "Ga", "O", "O", "O", "O", "O", "O", "Nb", "O", "Nb", "Nb", "Nb", "Nb", "Nb", "Nb", "Nb", "Nb", "Rh", "Rh", "Rh", "Rh", "Rh", "Rh", "Rh", "Rh", "Rh", "Nb", "Nb", "Nb", "Nb", "Nb", "Nb", "Nb", "Nb", "Nb", "Rh", "Rh", "Rh", "Rh", "Rh", "Rh", "Rh", "Rh", "Rh", "Nb", "Nb", "Nb", "Nb", "Nb", "Nb", "Nb", "Nb", "Nb"], "cartesian_positions_angstrom": [[-2.261, 1.727, -14.846], [-8.022, 3.166, -14.858], [-10.878, 3.872, -14.857], [-1.56, 4.54, -14.818], [-8.692, 0.439, -14.79], [-7.364, 5.912, -14.741], [-5.169, 2.449, -14.732], [-4.445, 5.243, -14.732], [-11.542, 1.076, -14.748], [-3.307, 3.515, -13.125], [-6.252, 4.128, -13.085], [-9.686, 2.275, -13.077], [-12.527, 2.877, -13.052], [-9.188, 4.962, -12.871], [-4.235, 0.708, -12.853], [-7.061, 1.382, -12.778], [-12.032, 5.578, -12.732], [-2.606, 6.092, -12.669], [-2.237, 1.718, -12.639], [-7.869, 3.441, -11.848], [-10.814, 3.768, -11.829], [-1.606, 4.212, -11.792], [-4.734, 3.882, -11.697], [-7.518, 0.126, -10.961], [-4.503, 0.226, -10.848], [-10.599, 0.05, -10.734], [-1.482, 0.03, -10.679], [-1.601, 3.417, -10.083], [-12.271, 2.313, -10.027], [-10.73, 3.279, -10.026], [-7.694, 3.243, -10.006], [-4.626, 3.285, -9.972], [-6.149, 2.268, -9.945], [-3.061, 2.35, -9.911], [-9.222, 2.251, -9.902], [-6.043, 0.377, -9.622], [-9.094, 0.363, -9.598], [-3.013, 0.43, -9.562], [-12.139, 0.415, -9.514], [-7.595, 4.682, -8.9], [-10.605, 4.671, -8.856], [-4.591, 4.697, -8.812], [-1.513, 4.69, -8.782], [-7.602, 0.595, -8.214], [-4.57, 0.616, -8.183], [-10.646, 0.612, -8.146], [-1.529, 0.62, -8.131], [-6.068, 4.868, -7.398], [-9.115, 4.86, -7.404], [-3.044, 4.877, -7.376], [-12.164, 4.873, -7.38], [-12.141, 2.939, -7.21], [-6.081, 2.928, -7.207], [-9.101, 2.931, -7.2], [-3.05, 2.946, -7.169], [-7.591, 1.919, -6.83], [-4.561, 1.935, -6.816], [-1.52, 1.964, -6.812], [-10.628, 1.946, -6.81], [-1.522, 5.224, -6.259], [-10.63, 5.214, -6.281], [-7.597, 5.213, -6.29], [-4.566, 5.231, -6.265], [-10.631, 1.489, -5.057], [-7.595, 1.478, -5.068], [-4.562, 1.482, -5.06], [-1.517, 1.497, -5.058], [-1.519, 4.751, -4.484], [-10.634, 4.751, -4.484], [-7.596, 4.751, -4.484], [-4.557, 4.751, -4.484], [-12.153, 3.757, -4.196], [-9.115, 3.757, -4.196], [-6.076, 3.757, -4.196], [-3.038, 3.757, -4.196], [-12.153, 1.848, -3.866], [-9.115, 1.848, -3.866], [-6.076, 1.848, -3.866], [-3.038, 1.848, -3.866], [-1.519, 6.085, -3.178], [-10.634, 6.085, -3.178], [-7.596, 6.085, -3.178], [-4.557, 6.085, -3.178], [-10.634, 2.013, -2.462], [-7.596, 2.013, -2.462], [-4.557, 2.013, -2.462], [-1.519, 2.013, -2.462], [-10.634, 0.123, -1.775], [-7.596, 0.123, -1.775], [-4.557, 0.123, -1.775], [-1.519, 0.123, -1.775], [-12.153, 4.341, -1.445], [-9.115, 4.341, -1.445], [-6.076, 4.341, -1.445], [-3.038, 4.341, -1.445], [-10.634, 3.348, -1.156], [-7.596, 3.348, -1.156], [-4.557, 3.348, -1.156], [-1.519, 3.348, -1.156], [-12.153, 0.476, -0.616], [-9.115, 0.476, -0.616], [-6.076, 0.476, -0.616], [-3.038, 0.476, -0.616], [-10.634, 2.88, 0.616], [-7.596, 2.88, 0.616], [-4.557, 2.88, 0.616], [-1.519, 2.88, 0.616], [-12.153, 0.008, 1.156], [-9.115, 0.008, 1.156], [-6.076, 0.008, 1.156], [-3.038, 0.008, 1.156], [-12.153, 5.143, 1.445], [-9.115, 5.143, 1.445], [-6.076, 5.143, 1.445], [-3.038, 5.143, 1.445], [-12.153, 3.233, 1.775], [-9.115, 3.233, 1.775], [-6.076, 3.233, 1.775], [-3.038, 3.233, 1.775], [-12.153, 1.343, 2.462], [-9.115, 1.343, 2.462], [-6.076, 1.343, 2.462], [-3.038, 1.343, 2.462], [-10.634, 3.399, 3.178], [-7.596, 3.399, 3.178], [-4.557, 3.399, 3.178], [-1.519, 3.399, 3.178], [-10.634, 1.509, 3.866], [-7.596, 1.509, 3.866], [-4.557, 1.509, 3.866], [-1.519, 1.509, 3.866], [-12.153, 5.727, 4.196], [-9.115, 5.727, 4.196], [-6.076, 5.727, 4.196], [-3.038, 5.727, 4.196], [-10.634, 4.734, 4.484], [-7.596, 4.734, 4.484], [-4.557, 4.734, 4.484], [-1.519, 4.734, 4.484], [-12.161, 1.872, 5.041], [-9.113, 1.873, 5.067], [-6.069, 1.861, 5.074], [-3.039, 1.872, 5.044], [-10.611, 4.296, 6.286], [-7.611, 4.319, 6.3], [-4.567, 4.261, 6.266], [-1.512, 4.248, 6.255], [-3.03, 1.392, 6.781], [-12.155, 1.404, 6.788], [-6.068, 1.403, 6.834], [-9.124, 1.431, 6.835], [-10.64, 0.425, 7.147], [-7.6, 0.477, 7.245], [-1.521, 0.413, 7.204], [-4.54, 0.437, 7.242], [-3.029, 4.596, 7.36], [-12.13, 4.636, 7.397], [-6.089, 4.635, 7.405], [-9.13, 4.697, 7.469], [-12.146, 2.738, 8.102], [-3.035, 2.686, 8.146], [-9.101, 2.778, 8.181], [-6.058, 2.742, 8.185], [-1.534, 4.78, 8.756], [-4.553, 4.758, 8.778], [-10.605, 4.85, 8.886], [-7.564, 4.836, 8.888], [-1.532, 2.911, 9.467], [-10.637, 2.965, 9.507], [-7.618, 2.978, 9.51], [-4.6, 2.897, 9.545], [-10.506, 1.043, 9.868], [-2.952, 0.049, 9.884], [-13.497, 6.112, 9.991], [-1.391, 1.004, 10.053], [-7.482, 1.186, 10.158], [-4.515, 1.008, 10.17], [-10.521, 6.085, 10.411], [-7.575, 5.948, 10.425], [-12.192, 3.264, 10.608], [-3.086, 3.177, 10.682], [-6.111, 3.262, 10.863], [-9.181, 3.331, 10.892], [-1.436, 5.215, 11.67], [-4.374, 5.557, 11.655], [-6.887, 1.802, 12.387], [-11.552, 1.518, 12.517], [-12.56, 3.37, 12.559], [-8.995, 5.096, 12.533], [-3.144, 3.875, 12.623], [-4.083, 1.123, 12.569], [-6.04, 4.479, 12.652], [-1.254, 0.469, 12.783], [-9.619, 2.511, 12.764], [-11.837, 5.901, 12.898], [-5.76, 0.13, 14.347], [-5.059, 2.826, 14.427], [-2.212, 2.195, 14.544], [-7.867, 3.486, 14.461], [-10.771, 4.184, 14.568], [-8.509, 0.791, 14.521], [-4.411, 5.592, 14.595], [-1.547, 4.908, 14.682], [-11.485, 1.51, 14.718], [-8.93, 5.228, 16.438], [-11.788, 5.937, 16.48], [-1.16, 0.476, 16.5], [-4.074, 1.126, 16.429], [-6.79, 1.819, 16.442], [-9.574, 2.529, 16.493], [-12.551, 3.209, 16.484], [-3.412, 3.804, 16.448], [-6.219, 4.539, 16.449], [-7.911, 3.533, 18.447], [-10.777, 4.205, 18.362], [-1.525, 4.887, 18.278], [-4.4, 5.565, 18.337], [-5.737, 0.125, 18.43], [-8.584, 0.803, 18.389], [-11.469, 1.489, 18.319], [-2.202, 2.17, 18.328], [-5.061, 2.846, 18.421], [-9.059, 5.237, 20.279], [-11.951, 5.89, 20.223], [-1.097, 0.459, 20.232], [-3.914, 1.167, 20.282], [-6.85, 1.814, 20.297], [-9.754, 2.471, 20.272], [-12.594, 3.165, 20.281], [-3.216, 3.892, 20.274], [-6.094, 4.583, 20.267]]}, "structure_relaxed_in_r2scan": {"lattice_angstrom": [[-1.519, 6.128, 0.0], [-12.153, 0.0, 0.0], [2.983, -0.338, 37.103]], "species": ["Rh", "Rh", "Rh", "Rh", "Rh", "Rh", "Rh", "Rh", "Rh", "Nb", "Nb", "Nb", "Nb", "Nb", "Nb", "Nb", "Nb", "Nb", "O", "O", "O", "O", "O", "O", "O", "O", "O", "Ga", "O", "Ga", "Ga", "Ga", "O", "O", "O", "Ga", "Ga", "Ga", "Ga", "O", "O", "O", "O", "O", "O", "O", "O", "Ga", "Ga", "Ga", "Ga", "O", "O", "O", "O", "Ga", "Ga", "Ga", "Ga", "O", "O", "O", "O", "O", "O", "O", "O", "Ga", "Ga", "Ga", "Ga", "O", "O", "O", "O", "Ga", "Ga", "Ga", "Ga", "O", "O", "O", "O", "O", "O", "O", "O", "Ga", "Ga", "Ga", "Ga", "O", "O", "O", "O", "Ga", "Ga", "Ga", "Ga", "O", "O", "O", "O", "O", "O", "O", "O", "Ga", "Ga", "Ga", "Ga", "O", "O", "O", "O", "Ga", "Ga", "Ga", "Ga", "O", "O", "O", "O", "O", "O", "O", "O", "Ga", "Ga", "Ga", "Ga", "O", "O", "O", "O", "Ga", "Ga", "Ga", "Ga", "O", "O", "O", "O", "O", "O", "O", "O", "Ga", "Ga", "Ga", "Ga", "O", "O", "O", "O", "Ga", "Ga", "Ga", "Ga", "O", "O", "O", "O", "O", "O", "O", "O", "Ga", "Ga", "Ga", "Ga", "O", "Ga", "Ga", "O", "O", "O", "Ga", "Ga", "O", "O", "O", "O", "O", "O", "Nb", "O", "Nb", "Nb", "Nb", "Nb", "Nb", "Nb", "Nb", "Nb", "Rh", "Rh", "Rh", "Rh", "Rh", "Rh", "Rh", "Rh", "Rh", "Nb", "Nb", "Nb", "Nb", "Nb", "Nb", "Nb", "Nb", "Nb", "Rh", "Rh", "Rh", "Rh", "Rh", "Rh", "Rh", "Rh", "Rh", "Nb", "Nb", "Nb", "Nb", "Nb", "Nb", "Nb", "Nb", "Nb"], "cartesian_positions_angstrom": [[-2.284, 1.72, -14.92], [-8.09, 3.141, -14.846], [-10.904, 3.854, -14.857], [-1.596, 4.554, -14.852], [-8.725, 0.407, -14.82], [-7.437, 5.879, -14.798], [-5.216, 2.418, -14.773], [-4.489, 5.215, -14.775], [-11.552, 1.056, -14.784], [-3.303, 3.501, -13.166], [-6.247, 4.066, -13.132], [-9.845, 2.219, -13.092], [-12.656, 2.878, -13.142], [-9.162, 4.905, -12.872], [-4.337, 0.667, -12.872], [-7.189, 1.392, -12.795], [-11.99, 5.541, -12.758], [-2.652, 6.107, -12.719], [-2.395, 1.641, -12.643], [-7.806, 3.538, -11.773], [-10.807, 3.763, -11.788], [-1.62, 4.14, -11.769], [-4.733, 3.875, -11.708], [-7.537, 0.16, -10.894], [-4.513, 0.282, -10.826], [-10.587, 0.03, -10.71], [-1.459, 0.057, -10.687], [-1.573, 3.394, -10.071], [-12.242, 2.315, -9.904], [-10.709, 3.285, -10.008], [-7.669, 3.259, -9.969], [-4.606, 3.294, -9.995], [-6.129, 2.298, -9.829], [-3.049, 2.356, -9.837], [-9.198, 2.266, -9.841], [-6.04, 0.396, -9.63], [-9.07, 0.367, -9.624], [-2.999, 0.436, -9.593], [-12.109, 0.408, -9.548], [-7.59, 4.699, -8.845], [-10.599, 4.676, -8.812], [-4.58, 4.703, -8.804], [-1.513, 4.687, -8.761], [-7.604, 0.615, -8.161], [-4.562, 0.63, -8.146], [-10.65, 0.62, -8.113], [-1.531, 0.627, -8.111], [-6.067, 4.9, -7.407], [-9.114, 4.892, -7.403], [-3.042, 4.899, -7.393], [-12.161, 4.896, -7.389], [-12.142, 2.967, -7.119], [-6.081, 2.964, -7.117], [-9.102, 2.962, -7.121], [-3.046, 2.972, -7.097], [-7.591, 1.94, -6.825], [-4.56, 1.955, -6.819], [-1.52, 1.971, -6.818], [-10.626, 1.957, -6.813], [-1.523, 5.239, -6.237], [-10.63, 5.231, -6.252], [-7.594, 5.23, -6.259], [-4.564, 5.241, -6.244], [-10.631, 1.509, -5.032], [-7.595, 1.501, -5.038], [-4.56, 1.503, -5.036], [-1.517, 1.514, -5.035], [-1.519, 4.751, -4.484], [-10.634, 4.751, -4.484], [-7.596, 4.751, -4.484], [-4.557, 4.751, -4.484], [-12.153, 3.757, -4.196], [-9.115, 3.757, -4.196], [-6.076, 3.757, -4.196], [-3.038, 3.757, -4.196], [-12.153, 1.848, -3.866], [-9.115, 1.848, -3.866], [-6.076, 1.848, -3.866], [-3.038, 1.848, -3.866], [-1.519, 6.085, -3.178], [-10.634, 6.085, -3.178], [-7.596, 6.085, -3.178], [-4.557, 6.085, -3.178], [-10.634, 2.013, -2.462], [-7.596, 2.013, -2.462], [-4.557, 2.013, -2.462], [-1.519, 2.013, -2.462], [-10.634, 0.123, -1.775], [-7.596, 0.123, -1.775], [-4.557, 0.123, -1.775], [-1.519, 0.123, -1.775], [-12.153, 4.341, -1.445], [-9.115, 4.341, -1.445], [-6.076, 4.341, -1.445], [-3.038, 4.341, -1.445], [-10.634, 3.348, -1.156], [-7.596, 3.348, -1.156], [-4.557, 3.348, -1.156], [-1.519, 3.348, -1.156], [-12.153, 0.476, -0.616], [-9.115, 0.476, -0.616], [-6.076, 0.476, -0.616], [-3.038, 0.476, -0.616], [-10.634, 2.88, 0.616], [-7.596, 2.88, 0.616], [-4.557, 2.88, 0.616], [-1.519, 2.88, 0.616], [-12.153, 0.008, 1.156], [-9.115, 0.008, 1.156], [-6.076, 0.008, 1.156], [-3.038, 0.008, 1.156], [-12.153, 5.143, 1.445], [-9.115, 5.143, 1.445], [-6.076, 5.143, 1.445], [-3.038, 5.143, 1.445], [-12.153, 3.233, 1.775], [-9.115, 3.233, 1.775], [-6.076, 3.233, 1.775], [-3.038, 3.233, 1.775], [-12.153, 1.343, 2.462], [-9.115, 1.343, 2.462], [-6.076, 1.343, 2.462], [-3.038, 1.343, 2.462], [-10.634, 3.399, 3.178], [-7.596, 3.399, 3.178], [-4.557, 3.399, 3.178], [-1.519, 3.399, 3.178], [-10.634, 1.509, 3.866], [-7.596, 1.509, 3.866], [-4.557, 1.509, 3.866], [-1.519, 1.509, 3.866], [-12.153, 5.727, 4.196], [-9.115, 5.727, 4.196], [-6.076, 5.727, 4.196], [-3.038, 5.727, 4.196], [-10.634, 4.734, 4.484], [-7.596, 4.734, 4.484], [-4.557, 4.734, 4.484], [-1.519, 4.734, 4.484], [-12.157, 1.858, 5.014], [-9.112, 1.854, 5.043], [-6.073, 1.843, 5.049], [-3.041, 1.856, 5.017], [-10.609, 4.278, 6.257], [-7.607, 4.295, 6.274], [-4.571, 4.249, 6.242], [-1.51, 4.236, 6.232], [-3.034, 1.382, 6.776], [-12.155, 1.39, 6.782], [-6.07, 1.403, 6.84], [-9.124, 1.421, 6.84], [-10.637, 0.402, 7.08], [-7.599, 0.448, 7.168], [-1.522, 0.387, 7.1], [-4.548, 0.417, 7.176], [-3.032, 4.579, 7.364], [-12.124, 4.613, 7.408], [-6.091, 4.614, 7.419], [-9.128, 4.667, 7.469], [-12.148, 2.722, 8.069], [-3.04, 2.689, 8.1], [-9.103, 2.763, 8.156], [-6.048, 2.736, 8.161], [-1.529, 4.78, 8.724], [-4.564, 4.766, 8.757], [-10.614, 4.821, 8.837], [-7.574, 4.822, 8.854], [-1.551, 2.905, 9.46], [-10.639, 2.941, 9.527], [-7.64, 2.99, 9.552], [-4.62, 2.895, 9.567], [-10.517, 1.025, 9.839], [-2.97, 0.036, 9.909], [-13.526, 6.122, 9.974], [-1.418, 0.997, 9.9], [-7.496, 1.19, 10.083], [-4.521, 1.011, 10.151], [-10.51, 6.092, 10.395], [-7.615, 5.963, 10.424], [-12.208, 3.223, 10.588], [-3.084, 3.224, 10.633], [-6.127, 3.27, 10.844], [-9.189, 3.264, 10.893], [-1.429, 5.234, 11.622], [-4.364, 5.568, 11.663], [-6.872, 1.773, 12.407], [-11.557, 1.478, 12.511], [-12.545, 3.326, 12.558], [-9.069, 5.089, 12.534], [-3.194, 3.835, 12.616], [-4.116, 1.062, 12.657], [-6.106, 4.471, 12.676], [-1.203, 0.341, 12.874], [-9.641, 2.442, 12.787], [-11.862, 5.85, 12.908], [-5.782, 0.082, 14.39], [-5.09, 2.798, 14.444], [-2.266, 2.151, 14.49], [-7.883, 3.457, 14.45], [-10.777, 4.136, 14.585], [-8.506, 0.737, 14.518], [-4.432, 5.529, 14.607], [-1.558, 4.836, 14.654], [-11.527, 1.463, 14.741], [-8.975, 5.181, 16.472], [-11.837, 5.884, 16.51], [-1.167, 0.442, 16.528], [-4.066, 1.094, 16.474], [-6.839, 1.768, 16.48], [-9.621, 2.458, 16.513], [-12.573, 3.157, 16.533], [-3.367, 3.767, 16.471], [-6.217, 4.489, 16.477], [-7.934, 3.479, 18.441], [-10.8, 4.15, 18.422], [-1.535, 4.848, 18.374], [-4.413, 5.52, 18.391], [-5.752, 0.074, 18.428], [-8.604, 0.748, 18.429], [-11.485, 1.437, 18.393], [-2.22, 2.132, 18.391], [-5.076, 2.799, 18.413], [-9.036, 5.214, 20.324], [-11.932, 5.849, 20.292], [-1.141, 0.409, 20.31], [-3.95, 1.105, 20.315], [-6.83, 1.769, 20.322], [-9.732, 2.434, 20.318], [-12.613, 3.127, 20.336], [-3.289, 3.827, 20.347], [-6.144, 4.524, 20.303]]}}, {"contact_face": "(001)", "contact_strains_percent": [4.5, -5.9], "area_angstrom2": 55.9, "formula": "Ga49Nb26O79Rh21", "electron_barrier_eV": -0.02, "hole_barrier_eV": 4.2, "interface_energy_J_per_m2": -0.41, "k_mesh": [4, 4, 1], "largest_force_eV_per_angstrom": 0.099, "relaxation_settled": true, "thickest_mixed_layer_angstrom": 0.8, "contact_atoms": 47, "contact_atoms_over_3.6_angstrom_from_the_semiconductors": 23, "structure_from_the_learned_potential": {"lattice_angstrom": [[-1.519, 6.128, 0.0], [-9.115, 0.0, 0.0], [-0.748, -2.608, 37.449]], "species": ["Rh", "Rh", "Rh", "Rh", "Rh", "Rh", "Rh", "Ga", "Nb", "Nb", "Nb", "Nb", "Nb", "Nb", "O", "O", "O", "O", "O", "O", "O", "Ga", "Ga", "Ga", "O", "O", "Ga", "Ga", "Ga", "O", "O", "O", "O", "O", "O", "Ga", "Ga", "Ga", "O", "O", "O", "Ga", "Ga", "Ga", "O", "O", "O", "O", "O", "O", "Ga", "Ga", "Ga", "O", "O", "O", "Ga", "Ga", "Ga", "O", "O", "O", "O", "O", "O", "Ga", "Ga", "Ga", "O", "O", "O", "Ga", "Ga", "Ga", "O", "O", "O", "O", "O", "O", "Ga", "Ga", "Ga", "O", "O", "O", "Ga", "Ga", "Ga", "O", "O", "O", "O", "O", "O", "Ga", "Ga", "Ga", "O", "O", "O", "Ga", "Ga", "Ga", "O", "O", "O", "O", "O", "O", "Ga", "Ga", "Ga", "O", "O", "O", "Ga", "Ga", "Ga", "O", "O", "O", "O", "O", "O", "Ga", "Ga", "Ga", "O", "O", "Ga", "Ga", "Ga", "O", "O", "O", "O", "O", "O", "O", "O", "Nb", "Nb", "Nb", "Nb", "Nb", "Nb", "Rh", "Rh", "Rh", "Rh", "Rh", "Rh", "Rh", "Nb", "Nb", "Nb", "Nb", "Nb", "Nb", "Nb", "Rh", "Rh", "Rh", "Rh", "Rh", "Rh", "Rh", "Nb", "Nb", "Nb", "Nb", "Nb", "Nb", "Nb"], "cartesian_positions_angstrom": [[-1.776, 3.49, -14.996], [-7.987, 2.616, -14.923], [-2.504, 0.82, -14.937], [-10.21, 6.046, -14.977], [-4.496, 4.374, -14.796], [-5.206, 1.696, -14.733], [-7.388, 5.247, -14.722], [-0.649, 1.691, -13.529], [-6.178, 3.43, -13.143], [-9.199, 4.307, -13.03], [-3.182, 2.636, -12.934], [-7.248, 0.763, -12.833], [-4.265, 0.086, -12.72], [-3.017, 5.496, -12.68], [-4.55, 3.969, -11.809], [-1.757, 3.974, -11.772], [-7.678, 3.79, -11.746], [-7.555, 0.198, -10.866], [-4.553, 0.073, -10.743], [-3.051, 6.121, -10.699], [-3.07, 2.279, -10.122], [-1.553, 3.313, -10.05], [-4.579, 3.346, -10.056], [-7.63, 3.262, -9.992], [-9.173, 2.29, -9.91], [-6.072, 2.312, -9.924], [-9.117, 0.39, -9.601], [-6.071, 0.405, -9.566], [-3.027, 0.396, -9.542], [-7.612, 4.685, -8.837], [-1.493, 4.683, -8.839], [-4.568, 4.667, -8.8], [-7.6, 0.615, -8.188], [-4.551, 0.614, -8.161], [-1.533, 0.612, -8.15], [-9.114, 4.861, -7.401], [-3.04, 4.872, -7.391], [-6.08, 4.861, -7.388], [-3.034, 2.93, -7.239], [-9.109, 2.932, -7.175], [-6.084, 2.93, -7.179], [-7.598, 1.926, -6.814], [-4.556, 1.948, -6.819], [-1.518, 1.944, -6.814], [-1.519, 5.215, -6.276], [-7.599, 5.227, -6.274], [-4.558, 5.212, -6.268], [-7.596, 1.476, -5.056], [-4.554, 1.493, -5.062], [-1.522, 1.489, -5.058], [-1.519, 4.751, -4.484], [-7.596, 4.751, -4.484], [-4.557, 4.751, -4.484], [-9.115, 3.757, -4.196], [-6.076, 3.757, -4.196], [-3.038, 3.757, -4.196], [-9.115, 1.848, -3.866], [-6.076, 1.848, -3.866], [-3.038, 1.848, -3.866], [-1.519, 6.085, -3.178], [-7.596, 6.085, -3.178], [-4.557, 6.085, -3.178], [-7.596, 2.013, -2.462], [-4.557, 2.013, -2.462], [-1.519, 2.013, -2.462], [-7.596, 0.123, -1.775], [-4.557, 0.123, -1.775], [-1.519, 0.123, -1.775], [-9.115, 4.341, -1.445], [-6.076, 4.341, -1.445], [-3.038, 4.341, -1.445], [-7.596, 3.348, -1.156], [-4.557, 3.348, -1.156], [-1.519, 3.348, -1.156], [-9.115, 0.476, -0.616], [-6.076, 0.476, -0.616], [-3.038, 0.476, -0.616], [-7.596, 2.88, 0.616], [-4.557, 2.88, 0.616], [-1.519, 2.88, 0.616], [-9.115, 0.008, 1.156], [-6.076, 0.008, 1.156], [-3.038, 0.008, 1.156], [-9.115, 5.143, 1.445], [-6.076, 5.143, 1.445], [-3.038, 5.143, 1.445], [-9.115, 3.233, 1.775], [-6.076, 3.233, 1.775], [-3.038, 3.233, 1.775], [-9.115, 1.343, 2.462], [-6.076, 1.343, 2.462], [-3.038, 1.343, 2.462], [-7.596, 3.399, 3.178], [-4.557, 3.399, 3.178], [-1.519, 3.399, 3.178], [-7.596, 1.509, 3.866], [-4.557, 1.509, 3.866], [-1.519, 1.509, 3.866], [-9.115, 5.727, 4.196], [-6.076, 5.727, 4.196], [-3.038, 5.727, 4.196], [-7.596, 4.734, 4.484], [-4.557, 4.734, 4.484], [-1.519, 4.734, 4.484], [-9.113, 1.872, 5.058], [-6.08, 1.86, 5.061], [-3.038, 1.881, 5.057], [-7.598, 4.269, 6.265], [-4.551, 4.255, 6.27], [-1.52, 4.273, 6.285], [-6.076, 1.402, 6.817], [-9.117, 1.42, 6.815], [-3.036, 1.43, 6.816], [-1.522, 0.422, 7.16], [-4.547, 0.418, 7.176], [-7.605, 0.431, 7.235], [-6.072, 4.615, 7.378], [-9.113, 4.62, 7.393], [-3.041, 4.625, 7.407], [-6.072, 2.744, 8.142], [-9.095, 2.748, 8.161], [-3.033, 2.743, 8.191], [-7.612, 4.812, 8.779], [-4.522, 4.8, 8.827], [-1.533, 4.805, 8.88], [-7.614, 2.964, 9.53], [-4.576, 2.942, 9.56], [-1.526, 2.969, 9.615], [-1.433, 1.074, 9.857], [-4.544, 1.023, 9.925], [-2.966, 0.098, 9.977], [-9.042, 0.083, 10.051], [-7.532, 6.093, 10.066], [-7.494, 1.08, 10.103], [-6.109, 3.41, 10.668], [-9.132, 3.306, 10.773], [-3.076, 3.097, 10.885], [-4.33, 5.732, 11.736], [-7.54, 5.381, 11.81], [-10.37, 5.72, 11.839], [-5.434, 1.732, 12.626], [-6.48, 3.541, 12.646], [-9.167, 4.017, 12.732], [-3.421, 2.739, 12.87], [-7.352, 0.745, 12.944], [-5.816, 6.142, 13.1], [-2.849, 5.42, 13.163], [-4.703, 4.352, 14.697], [-8.204, 2.602, 14.756], [-1.846, 3.506, 14.784], [-7.585, 5.234, 14.774], [-2.464, 0.931, 14.788], [-5.362, 1.783, 14.83], [-10.262, 6.136, 14.974], [-6.42, 3.518, 16.711], [-9.264, 4.351, 16.784], [-3.015, 5.226, 16.774], [-5.718, 6.133, 16.706], [-6.972, 0.874, 16.8], [-0.792, 1.727, 16.787], [-3.63, 2.63, 16.784], [-5.328, 1.747, 18.697], [-8.134, 2.614, 18.645], [-1.864, 3.496, 18.73], [-4.699, 4.377, 18.728], [-7.491, 5.236, 18.647], [-10.315, 6.112, 18.68], [-2.515, 0.869, 18.748], [-6.482, 3.478, 20.642], [-9.183, 4.384, 20.631], [-2.952, 5.258, 20.624], [-5.869, 6.09, 20.642], [-7.034, 0.865, 20.649], [-0.661, 1.768, 20.604], [-3.633, 2.597, 20.594]]}, "structure_relaxed_in_r2scan": {"lattice_angstrom": [[-1.519, 6.128, 0.0], [-9.115, 0.0, 0.0], [-0.738, -2.578, 37.493]], "species": ["Rh", "Rh", "Rh", "Rh", "Rh", "Rh", "Rh", "Ga", "Nb", "Nb", "Nb", "Nb", "Nb", "Nb", "O", "O", "O", "O", "O", "O", "O", "Ga", "Ga", "Ga", "O", "O", "Ga", "Ga", "Ga", "O", "O", "O", "O", "O", "O", "Ga", "Ga", "Ga", "O", "O", "O", "Ga", "Ga", "Ga", "O", "O", "O", "O", "O", "O", "Ga", "Ga", "Ga", "O", "O", "O", "Ga", "Ga", "Ga", "O", "O", "O", "O", "O", "O", "Ga", "Ga", "Ga", "O", "O", "O", "Ga", "Ga", "Ga", "O", "O", "O", "O", "O", "O", "Ga", "Ga", "Ga", "O", "O", "O", "Ga", "Ga", "Ga", "O", "O", "O", "O", "O", "O", "Ga", "Ga", "Ga", "O", "O", "O", "Ga", "Ga", "Ga", "O", "O", "O", "O", "O", "O", "Ga", "Ga", "Ga", "O", "O", "O", "Ga", "Ga", "Ga", "O", "O", "O", "O", "O", "O", "Ga", "Ga", "Ga", "O", "O", "Ga", "Ga", "Ga", "O", "O", "O", "O", "O", "O", "O", "O", "Nb", "Nb", "Nb", "Nb", "Nb", "Nb", "Rh", "Rh", "Rh", "Rh", "Rh", "Rh", "Rh", "Nb", "Nb", "Nb", "Nb", "Nb", "Nb", "Nb", "Rh", "Rh", "Rh", "Rh", "Rh", "Rh", "Rh", "Nb", "Nb", "Nb", "Nb", "Nb", "Nb", "Nb"], "cartesian_positions_angstrom": [[-1.842, 3.479, -14.952], [-7.989, 2.578, -14.907], [-2.515, 0.818, -14.923], [-10.192, 6.018, -14.931], [-4.498, 4.353, -14.79], [-5.183, 1.669, -14.719], [-7.408, 5.23, -14.729], [-0.638, 1.632, -13.507], [-6.172, 3.425, -13.168], [-9.207, 4.228, -13.114], [-3.153, 2.59, -12.919], [-7.225, 0.746, -12.835], [-4.269, 0.04, -12.734], [-3.049, 5.436, -12.725], [-4.561, 3.881, -11.78], [-1.734, 3.986, -11.75], [-7.672, 3.848, -11.741], [-7.548, 0.282, -10.826], [-4.543, 0.096, -10.719], [-3.058, 6.118, -10.703], [-3.056, 2.294, -10.013], [-1.545, 3.334, -10.047], [-4.576, 3.336, -10.026], [-7.628, 3.284, -10.017], [-9.169, 2.318, -9.837], [-6.078, 2.337, -9.82], [-9.113, 0.404, -9.656], [-6.066, 0.422, -9.568], [-3.018, 0.4, -9.559], [-7.609, 4.692, -8.81], [-1.493, 4.704, -8.812], [-4.566, 4.674, -8.768], [-7.594, 0.619, -8.142], [-4.553, 0.619, -8.12], [-1.539, 0.618, -8.121], [-9.115, 4.885, -7.413], [-3.038, 4.896, -7.4], [-6.08, 4.879, -7.395], [-3.034, 2.955, -7.153], [-9.11, 2.958, -7.094], [-6.082, 2.956, -7.084], [-7.598, 1.939, -6.817], [-4.556, 1.956, -6.815], [-1.516, 1.952, -6.819], [-1.52, 5.228, -6.251], [-7.599, 5.235, -6.249], [-4.558, 5.229, -6.242], [-7.597, 1.495, -5.03], [-4.554, 1.507, -5.032], [-1.521, 1.507, -5.033], [-1.519, 4.751, -4.484], [-7.596, 4.751, -4.484], [-4.557, 4.751, -4.484], [-9.115, 3.757, -4.196], [-6.076, 3.757, -4.196], [-3.038, 3.757, -4.196], [-9.115, 1.848, -3.866], [-6.076, 1.848, -3.866], [-3.038, 1.848, -3.866], [-1.519, 6.085, -3.178], [-7.596, 6.085, -3.178], [-4.557, 6.085, -3.178], [-7.596, 2.013, -2.462], [-4.557, 2.013, -2.462], [-1.519, 2.013, -2.462], [-7.596, 0.123, -1.775], [-4.557, 0.123, -1.775], [-1.519, 0.123, -1.775], [-9.115, 4.341, -1.445], [-6.076, 4.341, -1.445], [-3.038, 4.341, -1.445], [-7.596, 3.348, -1.156], [-4.557, 3.348, -1.156], [-1.519, 3.348, -1.156], [-9.115, 0.476, -0.616], [-6.076, 0.476, -0.616], [-3.038, 0.476, -0.616], [-7.596, 2.88, 0.616], [-4.557, 2.88, 0.616], [-1.519, 2.88, 0.616], [-9.115, 0.008, 1.156], [-6.076, 0.008, 1.156], [-3.038, 0.008, 1.156], [-9.115, 5.143, 1.445], [-6.076, 5.143, 1.445], [-3.038, 5.143, 1.445], [-9.115, 3.233, 1.775], [-6.076, 3.233, 1.775], [-3.038, 3.233, 1.775], [-9.115, 1.343, 2.462], [-6.076, 1.343, 2.462], [-3.038, 1.343, 2.462], [-7.596, 3.399, 3.178], [-4.557, 3.399, 3.178], [-1.519, 3.399, 3.178], [-7.596, 1.509, 3.866], [-4.557, 1.509, 3.866], [-1.519, 1.509, 3.866], [-9.115, 5.727, 4.196], [-6.076, 5.727, 4.196], [-3.038, 5.727, 4.196], [-7.596, 4.734, 4.484], [-4.557, 4.734, 4.484], [-1.519, 4.734, 4.484], [-9.114, 1.859, 5.031], [-6.079, 1.848, 5.03], [-3.038, 1.864, 5.032], [-7.598, 4.255, 6.239], [-4.548, 4.253, 6.247], [-1.52, 4.266, 6.263], [-6.076, 1.399, 6.813], [-9.119, 1.419, 6.817], [-3.038, 1.424, 6.819], [-1.522, 0.409, 7.089], [-4.55, 0.401, 7.093], [-7.606, 0.412, 7.141], [-6.072, 4.601, 7.387], [-9.113, 4.606, 7.401], [-3.041, 4.614, 7.419], [-6.066, 2.743, 8.103], [-9.097, 2.748, 8.133], [-3.037, 2.746, 8.15], [-7.612, 4.808, 8.749], [-4.53, 4.802, 8.8], [-1.538, 4.802, 8.853], [-7.637, 2.964, 9.552], [-4.586, 2.933, 9.566], [-1.547, 2.966, 9.653], [-1.452, 1.061, 9.805], [-4.543, 1.01, 9.85], [-2.976, 0.077, 10.005], [-9.056, 0.085, 10.048], [-7.54, 6.1, 10.052], [-7.508, 1.066, 9.978], [-6.12, 3.378, 10.64], [-9.146, 3.312, 10.766], [-3.095, 3.084, 10.84], [-4.34, 5.695, 11.744], [-7.533, 5.386, 11.758], [-10.382, 5.785, 11.833], [-5.424, 1.728, 12.614], [-6.459, 3.545, 12.657], [-9.173, 4.022, 12.764], [-3.447, 2.764, 12.858], [-7.328, 0.725, 12.965], [-5.807, 6.162, 13.124], [-2.817, 5.431, 13.19], [-4.706, 4.345, 14.702], [-8.251, 2.597, 14.718], [-1.851, 3.463, 14.768], [-7.581, 5.228, 14.745], [-2.484, 0.917, 14.768], [-5.4, 1.802, 14.851], [-10.241, 6.118, 14.969], [-6.414, 3.52, 16.753], [-9.251, 4.365, 16.809], [-3.012, 5.214, 16.767], [-5.738, 6.121, 16.694], [-6.968, 0.877, 16.837], [-0.764, 1.721, 16.82], [-3.639, 2.63, 16.822], [-5.316, 1.739, 18.711], [-8.138, 2.614, 18.681], [-1.859, 3.499, 18.724], [-4.704, 4.382, 18.728], [-7.49, 5.246, 18.7], [-10.316, 6.11, 18.72], [-2.492, 0.855, 18.74], [-6.464, 3.479, 20.663], [-9.198, 4.381, 20.637], [-2.94, 5.245, 20.689], [-5.828, 6.104, 20.643], [-7.024, 0.874, 20.706], [-0.677, 1.751, 20.628], [-3.616, 2.613, 20.585]]}}, {"contact_face": "(001)", "contact_strains_percent": [-3.8, -4.6], "area_angstrom2": 74.5, "formula": "Ga65Nb36O106Rh30", "electron_barrier_eV": -0.1, "hole_barrier_eV": 4.29, "interface_energy_J_per_m2": -0.51, "k_mesh": [4, 2, 1], "largest_force_eV_per_angstrom": 0.136, "relaxation_settled": true, "thickest_mixed_layer_angstrom": 0.6, "contact_atoms": 66, "contact_atoms_over_3.6_angstrom_from_the_semiconductors": 33, "structure_from_the_learned_potential": {"lattice_angstrom": [[-6.077, 0.0, 0.0], [0.0, -12.256, 0.0], [-3.035, -3.568, 37.799]], "species": ["Rh", "Rh", "Rh", "Rh", "Rh", "Rh", "Rh", "Rh", "Rh", "Rh", "Ga", "Nb", "Nb", "Nb", "Nb", "O", "Nb", "Nb", "Nb", "O", "O", "O", "O", "O", "O", "O", "O", "O", "Ga", "Ga", "Ga", "O", "Ga", "O", "O", "Ga", "Ga", "Ga", "Ga", "O", "O", "O", "O", "O", "O", "O", "O", "Ga", "Ga", "Ga", "Ga", "O", "O", "O", "O", "Ga", "Ga", "Ga", "Ga", "O", "O", "O", "O", "O", "O", "O", "O", "Ga", "Ga", "Ga", "Ga", "O", "O", "O", "O", "Ga", "Ga", "Ga", "Ga", "O", "O", "O", "O", "O", "O", "O", "O", "Ga", "Ga", "Ga", "Ga", "O", "O", "O", "O", "Ga", "Ga", "Ga", "Ga", "O", "O", "O", "O", "O", "O", "O", "O", "Ga", "Ga", "Ga", "Ga", "O", "O", "O", "O", "Ga", "Ga", "Ga", "Ga", "O", "O", "O", "O", "O", "O", "O", "O", "Ga", "Ga", "Ga", "Ga", "O", "O", "O", "O", "Ga", "Ga", "Ga", "Ga", "O", "O", "O", "O", "O", "O", "O", "O", "Ga", "Ga", "Ga", "Ga", "O", "O", "O", "O", "Ga", "Ga", "Ga", "Ga", "O", "O", "O", "O", "O", "O", "O", "O", "Ga", "Ga", "Ga", "Ga", "O", "O", "O", "Ga", "O", "Ga", "Ga", "Ga", "O", "O", "O", "O", "O", "O", "O", "O", "O", "Nb", "Nb", "Nb", "Nb", "Nb", "Nb", "Nb", "Nb", "Nb", "Rh", "Rh", "Rh", "Rh", "Rh", "Rh", "Rh", "Rh", "Rh", "Rh", "Nb", "Nb", "Nb", "Nb", "Nb", "Nb", "Nb", "Nb", "Nb", "Nb", "Rh", "Rh", "Rh", "Rh", "Rh", "Rh", "Rh", "Rh", "Rh", "Rh", "Nb", "Nb", "Nb", "Nb", "Nb", "Nb", "Nb", "Nb", "Nb", "Nb"], "cartesian_positions_angstrom": [[-1.045, -9.163, -14.827], [-2.272, -0.59, -14.86], [-3.472, -10.428, -14.821], [-4.61, -1.809, -14.86], [-0.932, -2.926, -14.827], [-4.641, -7.889, -14.786], [-3.385, -4.212, -14.821], [-2.133, -6.714, -14.772], [-5.743, -5.443, -14.701], [-5.924, -11.743, -14.589], [-1.58, -4.618, -13.196], [-5.296, -9.552, -13.024], [-4.983, -3.543, -12.981], [-1.639, -11.098, -12.805], [-3.665, -6.393, -12.734], [-3.642, -10.652, -12.61], [-1.509, -1.524, -12.649], [-4.36, -0.331, -12.603], [-0.274, -6.906, -12.567], [-1.08, -8.884, -12.002], [-3.276, -2.114, -11.869], [-5.81, -1.962, -11.763], [-4.616, -8.093, -11.688], [-1.466, -12.108, -10.852], [-3.13, -6.11, -10.759], [-0.127, -6.146, -10.686], [-4.494, -12.19, -10.64], [-4.635, -3.857, -10.172], [-1.365, -8.943, -10.135], [-3.124, -2.788, -10.12], [-0.045, -2.776, -10.067], [-1.576, -3.78, -10.081], [-4.426, -8.897, -10.02], [-2.919, -9.908, -9.929], [-5.924, -9.948, -9.84], [-1.614, -5.717, -9.563], [-4.635, -5.748, -9.558], [-6.036, -11.837, -9.538], [-2.98, -11.814, -9.517], [-1.532, -7.602, -8.861], [-3.016, -1.464, -8.852], [-0.01, -1.443, -8.829], [-4.559, -7.568, -8.765], [-3.053, -5.49, -8.187], [-0.02, -5.496, -8.172], [-1.501, -11.646, -8.162], [-4.522, -11.657, -8.11], [-0.015, -7.396, -7.4], [-3.052, -7.402, -7.396], [-1.507, -1.289, -7.403], [-4.54, -1.265, -7.395], [-4.551, -3.206, -7.252], [-1.507, -3.212, -7.212], [-3.053, -9.326, -7.16], [-0.011, -9.317, -7.135], [-3.032, -4.181, -6.822], [-1.53, -10.309, -6.808], [-6.065, -4.189, -6.815], [-4.57, -10.315, -6.792], [-4.568, -7.014, -6.264], [-3.02, -0.939, -6.279], [-1.533, -7.026, -6.282], [0.009, -0.934, -6.278], [-4.559, -10.785, -5.041], [-3.039, -4.629, -5.063], [-1.523, -10.784, -5.054], [0.003, -4.632, -5.057], [-4.557, -7.505, -4.484], [-3.038, -1.377, -4.484], [-1.519, -7.505, -4.484], [0.0, -1.377, -4.484], [-4.557, -2.371, -4.196], [-3.038, -8.498, -4.196], [-1.519, -2.371, -4.196], [0.0, -8.498, -4.196], [-4.557, -4.28, -3.866], [-3.038, -10.408, -3.866], [-1.519, -4.28, -3.866], [0.0, -10.408, -3.866], [-4.557, -6.171, -3.178], [-3.038, -0.043, -3.178], [-1.519, -6.171, -3.178], [0.0, -0.043, -3.178], [-4.557, -10.242, -2.462], [-3.038, -4.115, -2.462], [-1.519, -10.242, -2.462], [0.0, -4.115, -2.462], [-4.557, -12.133, -1.775], [-3.038, -6.005, -1.775], [-1.519, -12.133, -1.775], [0.0, -6.005, -1.775], [-4.557, -1.787, -1.445], [-3.038, -7.915, -1.445], [-1.519, -1.787, -1.445], [0.0, -7.915, -1.445], [-4.557, -8.908, -1.156], [-3.038, -2.78, -1.156], [-1.519, -8.908, -1.156], [0.0, -2.78, -1.156], [-4.557, -5.652, -0.616], [-3.038, -11.78, -0.616], [-1.519, -5.652, -0.616], [0.0, -11.78, -0.616], [-4.557, -9.376, 0.616], [-3.038, -3.248, 0.616], [-1.519, -9.376, 0.616], [0.0, -3.248, 0.616], [-4.557, -6.119, 1.156], [-3.038, -12.247, 1.156], [-1.519, -6.119, 1.156], [0.0, -12.247, 1.156], [-4.557, -0.985, 1.445], [-3.038, -7.113, 1.445], [-1.519, -0.985, 1.445], [0.0, -7.113, 1.445], [-4.557, -2.894, 1.775], [-3.038, -9.022, 1.775], [-1.519, -2.894, 1.775], [0.0, -9.022, 1.775], [-4.557, -4.785, 2.462], [-3.038, -10.913, 2.462], [-1.519, -4.785, 2.462], [0.0, -10.913, 2.462], [-4.557, -8.857, 3.178], [-3.038, -2.729, 3.178], [-1.519, -8.857, 3.178], [0.0, -2.729, 3.178], [-4.557, -10.747, 3.866], [-3.038, -4.619, 3.866], [-1.519, -10.747, 3.866], [0.0, -4.619, 3.866], [-4.557, -0.401, 4.196], [-3.038, -6.529, 4.196], [-1.519, -0.401, 4.196], [0.0, -6.529, 4.196], [-4.557, -7.522, 4.484], [-3.038, -1.394, 4.484], [-1.519, -7.522, 4.484], [0.0, -1.394, 4.484], [-4.559, -4.264, 5.058], [-3.04, -10.365, 5.062], [-1.519, -4.269, 5.062], [0.005, -10.374, 5.055], [-4.547, -7.99, 6.277], [-3.042, -1.879, 6.27], [-1.532, -7.984, 6.283], [0.001, -1.869, 6.274], [-6.065, -10.863, 6.802], [-4.562, -4.713, 6.811], [-3.032, -10.826, 6.817], [-1.526, -4.714, 6.82], [-1.52, -11.843, 7.118], [-0.003, -5.718, 7.19], [-4.541, -11.838, 7.175], [-3.047, -5.703, 7.208], [-6.073, -7.634, 7.366], [-4.56, -1.516, 7.392], [-1.524, -1.51, 7.392], [-3.046, -7.629, 7.415], [-6.072, -9.486, 8.121], [-1.534, -3.388, 8.163], [-4.568, -3.395, 8.163], [-3.046, -9.519, 8.23], [-3.047, -1.335, 8.823], [-1.588, -7.47, 8.864], [-0.03, -1.334, 8.836], [-4.54, -7.477, 8.85], [-1.443, -9.349, 9.455], [-6.07, -3.183, 9.535], [-3.047, -3.161, 9.591], [-4.596, -9.294, 9.636], [-1.578, -11.223, 9.74], [-4.708, -11.192, 9.87], [-6.11, -5.101, 9.914], [-3.147, -12.145, 9.949], [-3.068, -5.061, 9.993], [-4.587, -6.078, 10.017], [-1.552, -6.092, 10.07], [-0.106, -0.005, 10.114], [-0.069, -8.79, 10.773], [-4.576, -2.831, 10.765], [-1.494, -3.003, 10.795], [-3.324, -9.17, 11.16], [-3.286, -0.408, 11.697], [-0.141, -0.717, 11.826], [-4.544, -6.547, 11.804], [-1.669, -6.644, 11.845], [-1.371, -10.559, 12.189], [-1.466, -8.606, 12.579], [-1.104, -3.498, 12.706], [-4.706, -2.129, 12.713], [-4.679, -8.505, 12.782], [-3.283, -10.786, 12.967], [-3.174, -5.36, 13.008], [-6.104, -6.046, 13.142], [-6.054, -11.484, 13.269], [-2.115, -1.126, 13.196], [-5.214, -4.139, 14.6], [-2.869, -2.974, 14.746], [-4.062, -0.42, 14.849], [-2.764, -9.017, 14.943], [-0.308, -1.726, 14.887], [-0.423, -7.829, 14.951], [-4.017, -6.658, 14.921], [-5.186, -10.121, 15.084], [-1.641, -5.358, 15.032], [-1.606, -11.492, 15.119], [-2.185, -7.184, 17.007], [-5.821, -5.949, 16.908], [-3.442, -4.718, 16.942], [-0.996, -9.644, 17.056], [-4.631, -8.402, 17.051], [-2.245, -1.12, 16.906], [-5.842, -12.135, 17.014], [-3.431, -10.876, 17.026], [-0.984, -3.515, 16.875], [-4.649, -2.319, 16.893], [-4.017, -6.566, 18.959], [-1.583, -5.338, 18.926], [-5.246, -4.117, 18.937], [-2.798, -9.032, 19.023], [-0.358, -7.799, 19.005], [-4.036, -0.486, 18.991], [-1.6, -11.516, 19.002], [-5.228, -10.264, 19.012], [-2.826, -2.897, 18.938], [-0.408, -1.7, 18.956], [-2.178, -7.179, 20.946], [-5.833, -5.954, 20.924], [-3.419, -4.725, 20.952], [-0.957, -9.624, 21.019], [-4.569, -8.436, 21.026], [-2.278, -1.112, 21.057], [-5.898, -12.122, 20.997], [-3.386, -10.889, 20.98], [-1.026, -3.489, 20.928], [-4.677, -2.313, 20.984]]}, "structure_relaxed_in_r2scan": {"lattice_angstrom": [[-6.077, 0.0, 0.0], [0.0, -12.256, 0.0], [-2.99, -3.641, 37.812]], "species": ["Rh", "Rh", "Rh", "Rh", "Rh", "Rh", "Rh", "Rh", "Rh", "Rh", "Ga", "Nb", "Nb", "Nb", "Nb", "O", "Nb", "Nb", "Nb", "O", "O", "O", "O", "O", "O", "O", "O", "O", "Ga", "Ga", "Ga", "O", "Ga", "O", "O", "Ga", "Ga", "Ga", "Ga", "O", "O", "O", "O", "O", "O", "O", "O", "Ga", "Ga", "Ga", "Ga", "O", "O", "O", "O", "Ga", "Ga", "Ga", "Ga", "O", "O", "O", "O", "O", "O", "O", "O", "Ga", "Ga", "Ga", "Ga", "O", "O", "O", "O", "Ga", "Ga", "Ga", "Ga", "O", "O", "O", "O", "O", "O", "O", "O", "Ga", "Ga", "Ga", "Ga", "O", "O", "O", "O", "Ga", "Ga", "Ga", "Ga", "O", "O", "O", "O", "O", "O", "O", "O", "Ga", "Ga", "Ga", "Ga", "O", "O", "O", "O", "Ga", "Ga", "Ga", "Ga", "O", "O", "O", "O", "O", "O", "O", "O", "Ga", "Ga", "Ga", "Ga", "O", "O", "O", "O", "Ga", "Ga", "Ga", "Ga", "O", "O", "O", "O", "O", "O", "O", "O", "Ga", "Ga", "Ga", "Ga", "O", "O", "O", "O", "Ga", "Ga", "Ga", "Ga", "O", "O", "O", "O", "O", "O", "O", "O", "Ga", "Ga", "Ga", "Ga", "O", "O", "O", "Ga", "O", "Ga", "Ga", "Ga", "O", "O", "O", "O", "O", "O", "O", "O", "O", "Nb", "Nb", "Nb", "Nb", "Nb", "Nb", "Nb", "Nb", "Nb", "Rh", "Rh", "Rh", "Rh", "Rh", "Rh", "Rh", "Rh", "Rh", "Rh", "Nb", "Nb", "Nb", "Nb", "Nb", "Nb", "Nb", "Nb", "Nb", "Nb", "Rh", "Rh", "Rh", "Rh", "Rh", "Rh", "Rh", "Rh", "Rh", "Rh", "Nb", "Nb", "Nb", "Nb", "Nb", "Nb", "Nb", "Nb", "Nb", "Nb"], "cartesian_positions_angstrom": [[-1.071, -9.146, -14.809], [-2.258, -0.528, -14.869], [-3.456, -10.37, -14.828], [-4.6, -1.747, -14.84], [-0.951, -2.906, -14.801], [-4.616, -7.845, -14.782], [-3.349, -4.212, -14.791], [-2.138, -6.73, -14.736], [-5.74, -5.434, -14.689], [-5.91, -11.675, -14.612], [-1.559, -4.619, -13.172], [-5.337, -9.483, -13.083], [-5.022, -3.396, -13.138], [-1.703, -11.055, -12.782], [-3.595, -6.431, -12.735], [-3.674, -10.566, -12.552], [-1.529, -1.414, -12.663], [-4.339, -0.233, -12.622], [-0.296, -6.894, -12.602], [-1.096, -8.826, -11.911], [-3.26, -2.079, -11.856], [-5.845, -1.966, -11.75], [-4.57, -8.087, -11.706], [-1.47, -12.071, -10.782], [-3.149, -6.085, -10.719], [-0.118, -6.161, -10.668], [-4.497, -12.183, -10.613], [-4.618, -3.834, -10.023], [-1.38, -8.942, -10.09], [-3.114, -2.774, -10.132], [-0.031, -2.77, -10.068], [-1.567, -3.764, -10.01], [-4.44, -8.885, -10.041], [-2.936, -9.892, -9.846], [-5.932, -9.927, -9.769], [-1.62, -5.704, -9.591], [-4.65, -5.742, -9.562], [-6.033, -11.824, -9.55], [-2.98, -11.807, -9.523], [-1.535, -7.589, -8.811], [-3.014, -1.462, -8.819], [-0.009, -1.44, -8.8], [-4.561, -7.57, -8.744], [-3.039, -5.496, -8.147], [-0.015, -5.498, -8.138], [-1.508, -11.645, -8.117], [-4.526, -11.655, -8.075], [-0.016, -7.382, -7.406], [-3.048, -7.384, -7.406], [-1.508, -1.275, -7.409], [-4.54, -1.255, -7.402], [-4.548, -3.188, -7.155], [-1.504, -3.195, -7.134], [-3.052, -9.304, -7.077], [-0.016, -9.299, -7.062], [-3.026, -4.181, -6.821], [-1.533, -10.305, -6.804], [-6.062, -4.187, -6.813], [-4.573, -10.304, -6.796], [-4.566, -7.005, -6.243], [-3.021, -0.928, -6.256], [-1.53, -7.015, -6.253], [0.008, -0.922, -6.255], [-4.56, -10.768, -5.019], [-3.037, -4.618, -5.036], [-1.522, -10.77, -5.026], [0.003, -4.622, -5.031], [-4.557, -7.505, -4.484], [-3.038, -1.377, -4.484], [-1.519, -7.505, -4.484], [0.0, -1.377, -4.484], [-4.557, -2.371, -4.196], [-3.038, -8.498, -4.196], [-1.519, -2.371, -4.196], [0.0, -8.498, -4.196], [-4.557, -4.28, -3.866], [-3.038, -10.408, -3.866], [-1.519, -4.28, -3.866], [0.0, -10.408, -3.866], [-4.557, -6.171, -3.178], [-3.038, -0.043, -3.178], [-1.519, -6.171, -3.178], [0.0, -0.043, -3.178], [-4.557, -10.242, -2.462], [-3.038, -4.115, -2.462], [-1.519, -10.242, -2.462], [0.0, -4.115, -2.462], [-4.557, -12.133, -1.775], [-3.038, -6.005, -1.775], [-1.519, -12.133, -1.775], [0.0, -6.005, -1.775], [-4.557, -1.787, -1.445], [-3.038, -7.915, -1.445], [-1.519, -1.787, -1.445], [0.0, -7.915, -1.445], [-4.557, -8.908, -1.156], [-3.038, -2.78, -1.156], [-1.519, -8.908, -1.156], [0.0, -2.78, -1.156], [-4.557, -5.652, -0.616], [-3.038, -11.78, -0.616], [-1.519, -5.652, -0.616], [0.0, -11.78, -0.616], [-4.557, -9.376, 0.616], [-3.038, -3.248, 0.616], [-1.519, -9.376, 0.616], [0.0, -3.248, 0.616], [-4.557, -6.119, 1.156], [-3.038, -12.247, 1.156], [-1.519, -6.119, 1.156], [0.0, -12.247, 1.156], [-4.557, -0.985, 1.445], [-3.038, -7.113, 1.445], [-1.519, -0.985, 1.445], [0.0, -7.113, 1.445], [-4.557, -2.894, 1.775], [-3.038, -9.022, 1.775], [-1.519, -2.894, 1.775], [0.0, -9.022, 1.775], [-4.557, -4.785, 2.462], [-3.038, -10.913, 2.462], [-1.519, -4.785, 2.462], [0.0, -10.913, 2.462], [-4.557, -8.857, 3.178], [-3.038, -2.729, 3.178], [-1.519, -8.857, 3.178], [0.0, -2.729, 3.178], [-4.557, -10.747, 3.866], [-3.038, -4.619, 3.866], [-1.519, -10.747, 3.866], [0.0, -4.619, 3.866], [-4.557, -0.401, 4.196], [-3.038, -6.529, 4.196], [-1.519, -0.401, 4.196], [0.0, -6.529, 4.196], [-4.557, -7.522, 4.484], [-3.038, -1.394, 4.484], [-1.519, -7.522, 4.484], [0.0, -1.394, 4.484], [-4.559, -4.272, 5.031], [-3.041, -10.388, 5.024], [-1.522, -4.27, 5.032], [0.002, -10.394, 5.034], [-4.569, -7.989, 6.245], [-3.044, -1.884, 6.252], [-1.53, -7.985, 6.252], [0.002, -1.883, 6.252], [-6.08, -10.844, 6.821], [-4.568, -4.71, 6.813], [-3.039, -10.843, 6.804], [-1.532, -4.701, 6.82], [-1.524, -11.864, 7.044], [-0.014, -5.709, 7.11], [-4.557, -11.853, 7.109], [-3.048, -5.705, 7.129], [-6.091, -7.633, 7.394], [-4.56, -1.528, 7.408], [-1.523, -1.524, 7.405], [-3.053, -7.637, 7.392], [-6.095, -9.487, 8.119], [-1.527, -3.383, 8.145], [-4.565, -3.396, 8.143], [-3.06, -9.5, 8.107], [-3.042, -1.341, 8.809], [-1.556, -7.449, 8.805], [-0.018, -1.333, 8.807], [-4.571, -7.433, 8.765], [-1.566, -9.303, 9.571], [-6.065, -3.196, 9.552], [-3.042, -3.166, 9.645], [-4.596, -9.278, 9.551], [-1.55, -11.224, 9.678], [-4.641, -11.18, 9.836], [-6.1, -5.118, 9.898], [-3.096, -12.156, 9.972], [-3.05, -5.081, 9.967], [-4.573, -6.1, 10.023], [-1.542, -6.119, 10.078], [-0.06, 0.033, 10.061], [-0.003, -8.81, 10.759], [-4.583, -2.86, 10.763], [-1.482, -3.01, 10.792], [-3.102, -8.938, 10.75], [-3.25, -0.493, 11.687], [-0.106, -0.667, 11.771], [-4.499, -6.575, 11.796], [-1.622, -6.649, 11.865], [-1.526, -10.556, 12.159], [-1.479, -8.618, 12.601], [-0.998, -3.559, 12.733], [-4.727, -2.055, 12.743], [-4.702, -8.616, 12.696], [-3.294, -10.96, 13.134], [-3.151, -5.371, 13.045], [-6.033, -6.16, 13.211], [-6.118, -11.427, 13.213], [-2.034, -1.193, 13.174], [-5.168, -4.178, 14.588], [-2.81, -3.047, 14.69], [-4.013, -0.48, 14.872], [-2.741, -9.061, 14.926], [-0.274, -1.74, 14.912], [-0.371, -7.939, 14.959], [-3.971, -6.725, 14.909], [-5.16, -10.22, 15.128], [-1.576, -5.422, 15.012], [-1.546, -11.523, 15.135], [-2.15, -7.221, 17.028], [-5.771, -6.021, 16.874], [-3.384, -4.765, 16.95], [-0.936, -9.684, 17.101], [-4.567, -8.463, 17.113], [-2.189, -1.158, 16.95], [-5.777, -12.196, 17.051], [-3.36, -10.924, 17.017], [-0.932, -3.575, 16.891], [-4.597, -2.382, 16.953], [-3.982, -6.614, 18.971], [-1.539, -5.406, 18.939], [-5.211, -4.188, 18.925], [-2.748, -9.076, 19.048], [-0.314, -7.842, 19.022], [-3.982, -0.527, 19.017], [-1.556, -11.551, 19.028], [-5.172, -10.312, 19.036], [-2.768, -2.958, 18.946], [-0.37, -1.742, 18.992], [-2.158, -7.212, 20.998], [-5.795, -6.023, 20.943], [-3.381, -4.766, 20.967], [-0.88, -9.653, 21.02], [-4.509, -8.487, 21.025], [-2.231, -1.168, 21.101], [-5.863, -12.184, 20.966], [-3.318, -10.937, 20.984], [-0.975, -3.539, 20.927], [-4.613, -2.374, 20.937]]}}], "notes_on_the_results": {"notes": ["in cell 3 one or more of the contact's atoms have at least four O neighbours, as in their oxide, which the mixed layer's thickness can miss; the barrier is that of this reacted interface", "in cells 1, 2 and 3 the two interfaces together hold much more O than the semiconductor's formula gives, as the search could add and remove atoms; a real contact with less O to draw on could have another barrier", "at electron barriers under 0.31 eV the Fermi level is inside r²SCAN's own conduction band, whose electrons may hold the barrier up", "a negative interface energy may mean that the two crystals gain by reacting, or may come from where a free chemical potential was put in its range. The barrier is that of the arrangements found, and another search could give a different one", "the search could add or remove atoms at the chemical potentials given, as if from a reservoir, and the interface energy includes what that gained; had the two crystals been their only source, with pure elements left over, the same cells would give 1.43 J/m², or less if those elements reacted in turn", "the valence edge is the highest level on the k-mesh, without spin–orbit coupling, so the gap and the hole barrier may be a little over this method's converged values"]}, "run_times": ["structure search with the learned potential PET-MAD, 4 runs (164 to 237 atoms): 562 to 1,302 s each on 16 vCPUs (AMD EPYC, Intel Xeon).", "r²SCAN relaxation, 3 runs (175 to 237 atoms): 157 to 878 s each on 16 vCPUs (AMD EPYC).", "r²SCAN single point (231 atoms): 1,297 s on 16 vCPUs (AMD EPYC).", "r²SCAN single point, 2 runs (175 to 237 atoms): 212 to 516 s each on 16 vCPUs (AMD EPYC, Intel Xeon)."]}